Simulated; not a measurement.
{"material": "amorphous Hf₃₃Al₂₄La₂₃Y₂₀ oxynitride with 35% N", "family": "amorphous high-κ oxides", "design": {"base": "Hf", "second": "La", "second_percent": 23, "third": "Y", "third_percent": 20, "fourth": "Al", "fourth_percent": 24, "nitrogen": 35}, "nominal_atomic_percent": {"Al": 9.93, "Hf": 13.65, "La": 9.52, "N": 20.52, "O": 38.11, "Y": 8.27}, "method": "One cell of this glass, which learned potentials quenched from the melt and DFT then relaxed. One cell's values scatter about the glass's. Springs kept the hot anions from pairing. So fast a quench leaves more disorder than a real glass has, and the composition may really crystallise or unmix. VASP then calculated the cells in r²SCAN+rVV10 at one k-point, without spin. A cell counts as relaxed if no force is over 0.15 eV/Å. A learned potential proposes how the ions follow a strain or a field, and directions in which it slides are pinned. That can leave one cell's modulus a fifth too high. The moduli are Voigt's averages, an upper bound. Neighbours are counted within 1.32 times the cation's usual distance to its three nearest anions, and their means are over the cations. The mean bond length averages each kind of bond's median. The formation energy is from the elements' crystals and molecules, whose runs had their own cutoff and k-meshes, with no correction. The electrons' responses are plain r²SCAN's. The spectrum is of independent electrons on a finer mesh, with the empty bands raised by HSE06's shift. Tauc's line is fitted where α is 30,000 to 200,000 per cm, and no gap is given where it ends well below the cells' lowest transitions. The index is at 633 nm, from ε∞ in a finite field, with that spectrum's dispersion.", "check_against_measurements": {"summary": "Against measurements on dense films and bulk glasses of oxides and oxynitrides, this method's mean error, and its root-mean-square error in a change, were: density 1% low and 5% (45 cases); Young's modulus 18% low and 21% (29 cases); index 1% high and 3% (34 cases); dielectric constant κ 3% low and 37% (76 cases); Tauc gap 13% low and 23% (31 cases, and 1 with no value). Over amorphous materials of all sorts, they were 1% high and 2% for 50 bond lengths, and 1% high and 13% for 53 coordination numbers. No formation energy or thermal conductivity was compared.", "properties": {"density": {"bar": "met", "least_change_taken_as_resolved": "12%"}, "Young's modulus": {"bar": "missed, with an error in a change of 21% (23% among films), against a bar of 11% and 64% for predicting no change", "least_change_taken_as_resolved": "26%"}, "refractive index": {"bar": "missed, with an error in a change of 4.1% among films, against a bar of 3.5% and 19% for predicting no change", "least_change_taken_as_resolved": "7%"}, "dielectric constant κ": {"bar": "missed, with an error in a change of 37% (45% among films), against a bar of 15% and 90% for predicting no change", "least_change_taken_as_resolved": "57%"}, "Tauc gap": {"bar": "missed, with an error in a change of 23%, against a bar of 9% and 39% for predicting no change", "least_change_taken_as_resolved": "26%"}, "mean bond length": {"bar": "missed, with an error in a change of 2.7% among films, against a bar of 2% and 22% for predicting no change", "least_change_taken_as_resolved": "4%"}, "mean coordination number": {"bar": "missed, with an error in a change of 13% (15% among films), against a bar of 10% and 69% for predicting no change", "least_change_taken_as_resolved": "17%"}}}, "atoms_in_the_cell": {"Al": 10, "Hf": 14, "La": 9, "N": 21, "O": 37, "Y": 8}, "density_g_per_cm3": 6.44, "youngs_modulus_gpa": 104.544, "mean_coordination": 5.317, "mean_bond_length_angstrom": 2.19, "formation_energy_ev_per_atom": -2.858, "static_dielectric_constant": 18.755, "refractive_index": 2.171, "tauc_gap_ev": 3.437, "bulk_modulus_gpa": 104.72, "shear_modulus_gpa": 39.196, "electronic_dielectric_constant": 4.483, "hse06_gap_between_levels_at_gamma_ev": 3.583, "failures": [], "structure_from_the_learned_potential": {"cubic_cell_side_angstrom": 11.313, "positions_angstrom": {"Al": [[2.191, 1.753, 1.456], [4.92, 5.768, 2.886], [6.236, 11.195, 8.915], [2.134, 4.706, 1.367], [5.316, 1.811, 6.482], [3.469, 4.341, 7.287], [8.844, 9.081, 4.521], [2.725, 0.502, 10.162], [10.084, 8.973, 1.786], [1.689, 1.948, 7.56]], "Hf": [[10.906, 11.213, 0.15], [10.65, 3.258, 1.781], [4.248, 9.369, 10.572], [2.869, 11.273, 4.253], [8.315, 0.217, 6.379], [9.584, 3.003, 9.523], [6.022, 5.064, 5.497], [5.019, 0.223, 1.416], [8.052, 1.185, 0.15], [10.805, 0.591, 8.34], [0.276, 9.967, 6.06], [10.59, 0.606, 3.413], [2.913, 7.565, 5.618], [1.372, 8.769, 9.329]], "La": [[7.18, 5.625, 9.131], [7.06, 8.295, 0.685], [10.363, 6.241, 3.58], [10.692, 6.189, 11.123], [10.295, 6.819, 7.272], [7.187, 4.586, 1.093], [7.652, 2.483, 3.694], [1.814, 4.555, 4.667], [2.187, 8.129, 2.107]], "N": [[4.973, 3.629, 6.402], [10.68, 3.762, 11.11], [4.626, 6.506, 4.517], [0.666, 4.73, 2.499], [2.845, 3.18, 0.609], [9.677, 0.912, 10.148], [11.252, 10.114, 9.8], [5.097, 9.534, 1.368], [3.47, 4.498, 9.072], [7.701, 2.933, 10.531], [9.576, 1.274, 1.655], [2.737, 10.253, 9.347], [1.187, 0.261, 7.028], [2.62, 8.158, 10.961], [3.285, 9.39, 3.979], [7.45, 10.446, 7.787], [9.191, 1.633, 7.473], [9.35, 10.829, 4.637], [4.391, 0.491, 10.913], [0.186, 2.573, 8.474], [1.622, 8.68, 6.992]], "O": [[4.043, 0.668, 5.769], [7.101, 10.926, 10.49], [5.459, 7.66, 10.302], [6.627, 1.384, 1.729], [9.276, 9.522, 0.332], [11.207, 10.294, 2.026], [6.776, 1.316, 5.546], [3.476, 5.828, 1.844], [1.645, 5.542, 11.186], [9.991, 2.339, 4.346], [8.358, 7.709, 8.535], [10.208, 8.193, 5.285], [2.767, 5.79, 6.5], [3.368, 0.819, 2.488], [7.89, 4.245, 5.33], [5.152, 9.791, 8.719], [8.828, 8.411, 2.866], [2.765, 1.832, 9.021], [1.47, 0.766, 0.113], [1.579, 6.983, 4.176], [11.149, 7.586, 1.701], [9.267, 4.694, 8.28], [11.012, 5.145, 5.601], [8.233, 6.297, 11.241], [2.259, 3.186, 6.509], [0.914, 11.0, 4.372], [5.485, 1.341, 8.22], [7.232, 8.782, 5.154], [6.421, 6.251, 7.051], [5.902, 4.316, 3.28], [10.049, 10.189, 7.331], [4.522, 8.705, 6.248], [0.104, 7.101, 9.161], [9.123, 4.364, 2.472], [6.156, 6.841, 2.197], [5.573, 4.759, 10.834], [0.843, 1.889, 2.578]], "Y": [[1.554, 3.616, 10.022], [9.724, 3.453, 6.309], [3.798, 6.091, 10.629], [4.747, 2.817, 9.98], [8.926, 9.692, 9.336], [3.432, 10.359, 7.315], [5.437, 8.516, 3.896], [6.462, 8.495, 7.263]]}}, "structure_relaxed_by_dft": {"cubic_cell_side_angstrom": 11.314, "positions_angstrom": {"Al": [[2.187, 1.731, 1.462], [4.92, 5.757, 2.896], [6.236, 11.19, 8.926], [2.133, 4.696, 1.364], [5.318, 1.812, 6.479], [3.482, 4.344, 7.278], [8.838, 9.071, 4.53], [2.722, 0.508, 10.16], [10.082, 8.973, 1.801], [1.68, 1.961, 7.534]], "Hf": [[10.9, 11.204, 0.16], [10.651, 3.241, 1.773], [4.269, 9.369, 10.572], [2.86, 11.28, 4.254], [8.331, 0.211, 6.397], [9.551, 3.011, 9.517], [6.032, 5.067, 5.495], [5.022, 0.227, 1.411], [8.042, 1.177, 0.141], [10.806, 0.611, 8.351], [0.251, 9.973, 6.047], [10.592, 0.593, 3.418], [2.906, 7.592, 5.626], [1.375, 8.782, 9.326]], "La": [[7.162, 5.646, 9.125], [7.08, 8.274, 0.694], [10.365, 6.227, 3.59], [10.686, 6.178, 11.153], [10.329, 6.793, 7.287], [7.17, 4.573, 1.102], [7.656, 2.479, 3.703], [1.857, 4.583, 4.65], [2.191, 8.109, 2.095]], "N": [[5.007, 3.637, 6.431], [10.68, 3.752, 11.103], [4.625, 6.509, 4.517], [0.658, 4.724, 2.487], [2.834, 3.168, 0.615], [9.677, 0.917, 10.148], [11.255, 10.13, 9.788], [5.073, 9.531, 1.36], [3.474, 4.502, 9.069], [7.672, 2.925, 10.517], [9.572, 1.276, 1.654], [2.748, 10.261, 9.35], [1.189, 0.266, 7.001], [2.641, 8.156, 10.956], [3.281, 9.392, 4.005], [7.461, 10.457, 7.806], [9.176, 1.652, 7.481], [9.364, 10.811, 4.641], [4.394, 0.511, 10.911], [0.176, 2.602, 8.441], [1.601, 8.686, 6.999]], "O": [[4.04, 0.694, 5.753], [7.086, 10.906, 10.514], [5.486, 7.66, 10.29], [6.631, 1.404, 1.731], [9.294, 9.507, 0.329], [11.201, 10.296, 2.036], [6.784, 1.314, 5.55], [3.474, 5.801, 1.862], [1.655, 5.542, 11.192], [9.978, 2.326, 4.352], [8.373, 7.708, 8.514], [10.183, 8.168, 5.312], [2.789, 5.804, 6.505], [3.362, 0.785, 2.477], [7.913, 4.282, 5.323], [5.158, 9.795, 8.707], [8.823, 8.404, 2.874], [2.743, 1.832, 9.01], [1.47, 0.743, 0.118], [1.58, 6.989, 4.174], [11.15, 7.59, 1.71], [9.254, 4.706, 8.291], [11.036, 5.145, 5.595], [8.225, 6.289, 11.243], [2.284, 3.191, 6.489], [0.906, 10.974, 4.366], [5.482, 1.328, 8.216], [7.223, 8.804, 5.163], [6.396, 6.268, 7.042], [5.896, 4.303, 3.294], [10.033, 10.248, 7.318], [4.514, 8.71, 6.263], [0.088, 7.127, 9.201], [9.132, 4.373, 2.446], [6.153, 6.805, 2.17], [5.578, 4.758, 10.825], [0.846, 1.877, 2.588]], "Y": [[1.549, 3.617, 10.011], [9.755, 3.444, 6.306], [3.806, 6.088, 10.631], [4.763, 2.814, 9.963], [8.944, 9.677, 9.332], [3.428, 10.386, 7.318], [5.434, 8.521, 3.906], [6.457, 8.505, 7.271]]}}, "run_times": ["melt and quench on the learned potential PET-MAD-S 1.6 (with VASP's single points, to correct its pressure), 6 runs (97 to 104 atoms): 6,064 to 10,354 s each on 4 vCPUs (AMD EPYC).", "r²SCAN+rVV10 relaxation in VASP, 6 runs (97 to 104 atoms): 412 to 1,745 s each on 16 vCPUs (AMD EPYC, Intel Xeon).", "r²SCAN response to a field in VASP, 4 runs (97 to 104 atoms): 1,541 to 4,096 s each on 16 vCPUs (AMD EPYC, Intel Xeon).", "r²SCAN+rVV10 force constants in VASP, 4 runs (97 to 104 atoms): 954 to 1,669 s each on 16 vCPUs (AMD EPYC).", "r²SCAN+rVV10 elastic constants in VASP, 6 runs (97 to 104 atoms): 1,031 to 1,891 s each on 16 vCPUs (AMD EPYC, Intel Xeon).", "HSE06 levels in VASP, 4 runs (97 to 104 atoms): 275 to 507 s each on 16 vCPUs (AMD EPYC, Intel Xeon).", "r²SCAN optical spectrum in VASP, 4 runs (97 to 104 atoms): 1,121 to 1,322 s each on 16 vCPUs (AMD EPYC, Intel Xeon)."]}